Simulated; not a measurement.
{"material": "amorphous AlN", "defect": "Mo in place of Al", "method": "These results are calculated by density functional theory, in the hybrid HSE06 unless a key names another functional. The film is modelled by 6 periodic cells, with no surface, which were chosen from 12 for a low energy and a wide gap. First the learned potential PET-MAD-S 1.6 quenched them from the melt at about 100 K/ps, with springs to keep hot anions from pairing. r²SCAN then aged each by keeping whichever of over 100 local disturbances lowered it, and r²SCAN+rVV10 relaxed it to zero stress. Plain r²SCAN then relaxed its atoms once more. Each site is a random Al atom of a cell. The film only relaxes about the defect, and isn't melted or annealed with it, so an impurity that was there during growth may be bonded otherwise. Our plane-wave PAW DFT code relaxed each charge at fixed volume and spin, first in r²SCAN (500 eV) from distorted starts and from the neighbouring charges' structures, and then in HSE06 (450 eV) from the best of those, at the k-point (¼, ¼, ¼), with Γ too for the band edges. Spin–orbit coupling and zero-point motion are left out. Charged cells have Kumagai and Oba's correction, and vertical levels that of Gake et al., both in our own code, with the film's dielectric constants from perturbation theory in r²SCAN, at Γ in one to three of its cells.", "known_error": "In our tests, mostly on vacancies, H and main-group guests in oxides and nitrides, a site's thermodynamic level in HSE06 moved by 0.05 eV in VASP at the same structures (root mean square), by 0.2 in a cell four times as large, and by 0.2 with 60% more starts, which moved a mean of six sites by 0.1. Most hardly moved, and a few by 1 eV or more. Those starts moved HSE06's vertical levels by 0.4 eV, and formation energies in both HSE06 and r²SCAN by 0.2, apart from two sites in Si₃N₄. Where we compared them, HSE06's gaps of such cells lay from about 1.5 eV under measured ones (SiO₂ and AlN) to about 1 over (Nb₂O₅), so whether a level near an edge is in a real film's gap isn't settled.", "check_against_measurements": "We found no measured level of an identified defect in an amorphous nitride. In HSE06, eleven vertical levels in amorphous oxides were 0.9 eV from measured absorption, photoemission and detrapping energies (root mean square), which misses our bar of 0.6, though an absorption also has the attraction that these leave out. The error in a change was 1.2 eV, against 2.1 for predicting none. HSE06's thermodynamic levels in two silicate glasses failed against redox potentials in melts: under 80% of pairs were in order, and changes were worse than predicting none. A melt compensates each charge and these cells don't, and the errors follow the defect's charge, by about 1 eV for each unit.", "definitions": "A level is the Fermi level at which two relaxed charges are equal in energy, whatever barrier lies between them. A vertical level keeps the atoms of its first charge, and has no attraction between electron and hole. Each method's edges are its own highest filled and lowest empty levels of the same cell with nothing added. They can be tail states, and they and the film's own traps can lie on the miscoordinated atoms that a fast quench leaves. U is the level at which a charge gains an electron less that at which it loses one. It is given only at sites where every carrier is on or beside the defect, and the spin on the Mo changes in both steps with no bond between anions made or broken, so its mean needn't be the difference of the mean levels. A carrier counts as spread if under about half of it lies in a sphere of 15 atoms' volume. So small a cell can't hold a shallow, hydrogen-like state. A state with no unpaired electron is spin-restricted. Each method has its own state of each charge, which is the lowest that it found, except that one with a spread carrier has to be 0.7 eV lower to count, and one with a carrier trapped elsewhere 0.5 eV. Charges that weren't tried can be lower, as the film itself can trap further carriers. A bond is any contact within 0.45 Å of the covalent radii's sum that no third atom bridges at over 80°. Formation energies have the Fermi level at the method's own valence edge, and exchange atoms with bcc Mo and fcc Al. They leave out what the glass itself gained, where undoing the defect shows a gain. If the Mo held all the change, its formal valence would be the charge plus 3. An atom's spin or share is that in its Voronoi cell.", "charges_tried": ["+3", "+2", "+1", "0", "−1"], "site": "1 of 6", "place_angstrom": [10.78, 9.93, 0.9], "bonds_of_the_Al_that_was_there_in_r2scan": "N at 1.96, N at 1.98, N at 2.05, N at 2.06, N at 2.10 Å", "the_host_cells_atoms_by_number_of_bonds_in_r2scan": {"Al": {"3": 3, "4": 49, "5": 2}, "N": {"3": 2, "4": 51, "5": 1}}, "structure_before_relaxing_made_from_the_r2scan_host": {"lattice_angstrom": [[10.972, -0.127, -0.09], [-0.129, 10.337, -0.141], [-0.092, -0.14, 10.443]], "positions_angstrom": {"Al1": [5.47, 5.63, 4.34], "Al2": [7.01, 1.34, 4.86], "Al3": [6.74, 2.03, 1.72], "Al4": [10.19, 6.32, 4.29], "Al5": [3.84, 8.6, 9.27], "Al6": [10.75, 4.83, 9.37], "Al7": [0.8, 8.57, 9.4], "Al8": [9.38, 4.44, 1.67], "Al9": [1.65, 6.93, 5.14], "Al10": [2.84, 5.23, 2.66], "Al11": [7.05, 6.81, 0.55], "Al12": [7.99, 4.62, 7.83], "Al13": [0.64, 9.15, 3.95], "Al14": [5.4, 4.92, 1.94], "Al15": [9.89, 7.21, 7.39], "Al16": [7.62, 1.52, 7.86], "Al17": [5.3, 0.27, 7.46], "Al18": [8.82, 9.22, 3.79], "Al19": [3.38, 9.88, 4.87], "Al20": [5.1, 5.78, 8.97], "Al21": [0.51, 3.76, 3.93], "Al22": [2.85, 6.71, 0.05], "Al23": [0.71, 2.56, 0.64], "Al24": [5.67, 0.58, 10.02], "Al25": [2.01, 1.23, 3.03], "Al26": [3.81, 2.55, 0.87], "Al27": [4.61, 7.52, 6.63], "Al28": [10.83, 4.55, 6.49], "Al29": [7.0, 8.49, 8.48], "Al30": [8.34, 4.03, 4.35], "Al31": [1.98, 2.13, 6.27], "Al32": [9.34, 7.15, -0.18], "Al33": [4.79, 7.89, 2.25], "Al34": [5.08, 0.34, 2.57], "Al35": [6.36, 3.67, 9.68], "Al36": [7.57, 9.3, 1.2], "Al37": [2.52, 3.76, 8.76], "Al38": [2.58, 9.75, 1.14], "Al39": [0.64, 7.19, 1.79], "Al40": [4.37, 2.76, 3.86], "Al41": [7.81, 6.54, 2.83], "Al42": [3.14, 4.66, 5.68], "Al43": [10.6, 0.41, 8.47], "Al44": [9.1, 2.41, 10.29], "Al45": [0.74, 9.64, 6.51], "Al46": [8.67, 9.6, 6.28], "Al47": [2.26, 6.15, 7.94], "Al48": [7.73, 6.75, 5.73], "Al49": [2.4, 0.83, 9.16], "Al50": [5.85, 8.85, 4.79], "Al51": [9.99, 1.54, 5.62], "Al52": [9.47, 1.6, 2.7], "Al53": [5.18, 3.38, 6.76], "N54": [8.71, 6.1, 1.23], "N55": [3.77, 8.3, 0.71], "N56": [3.51, 0.99, 1.84], "N57": [4.13, 0.13, 9.01], "N58": [1.88, 8.89, 5.3], "N59": [8.19, 7.98, 7.05], "N60": [5.94, 7.04, 5.39], "N61": [6.19, 1.79, 6.59], "N62": [10.28, 0.98, 10.23], "N63": [6.8, 0.02, 8.61], "N64": [6.06, 4.54, 7.99], "N65": [1.33, 0.89, 7.56], "N66": [0.32, 3.02, 5.7], "N67": [9.24, 0.91, 7.22], "N68": [8.5, 4.9, 6.07], "N69": [7.76, 8.08, 10.09], "N70": [6.0, 5.39, 0.2], "N71": [1.4, 10.07, 10.19], "N72": [8.68, 7.36, 4.2], "N73": [1.93, 4.93, 4.28], "N74": [0.96, 4.72, 8.14], "N75": [0.52, 7.38, 3.55], "N76": [1.17, 9.91, 2.4], "N77": [2.24, 7.64, 8.94], "N78": [10.5, 3.85, 0.26], "N79": [7.4, 9.87, 4.85], "N80": [2.93, 1.44, 4.68], "N81": [0.0, 6.48, 6.11], "N82": [4.41, 6.22, 2.89], "N83": [2.27, 2.5, 10.09], "N84": [6.92, 4.95, 3.31], "N85": [10.84, 8.04, 0.34], "N86": [8.68, 2.14, 4.41], "N87": [3.38, 5.31, 9.24], "N88": [8.44, 2.71, 1.56], "N89": [4.63, 9.35, 6.15], "N90": [3.94, 3.73, 2.26], "N91": [9.92, 4.64, 3.47], "N92": [5.26, 7.59, 8.43], "N93": [9.4, 5.9, 8.72], "N94": [4.79, 4.11, 5.09], "N95": [5.9, 1.79, 3.42], "N96": [3.23, 3.27, 7.09], "N97": [8.01, 3.02, 8.94], "N98": [3.1, 6.41, 6.32], "N99": [10.26, 9.9, 5.0], "N100": [9.12, 10.03, 2.12], "N101": [0.51, 2.34, 2.6], "N102": [4.54, 9.26, 3.49], "N103": [6.39, 0.22, 1.23], "N104": [1.79, 5.93, 1.28], "N105": [6.67, 7.82, 2.07], "N106": [5.6, 2.51, 0.18], "N107": [10.71, 8.84, 7.85], "Mo108": [10.78, 9.93, 0.9]}}, "gap_in_hse06_ev": 3.72, "gap_in_r2scan_ev": 2.96, "levels": [{"charges": "+3/+2", "above_valence_edge_in_hse06_ev": 0.45, "below_conduction_edge_in_hse06_ev": 3.28, "above_valence_edge_in_r2scan_ev": 0.06}, {"charges": "+2/+1", "above_valence_edge_in_hse06_ev": 1.27, "below_conduction_edge_in_hse06_ev": 2.46, "above_valence_edge_in_r2scan_ev": 0.83}, {"charges": "+1/0", "above_valence_edge_in_hse06_ev": 2.22, "below_conduction_edge_in_hse06_ev": 1.5, "above_valence_edge_in_r2scan_ev": 1.68}, {"charges": "0/−1", "above_valence_edge_in_hse06_ev": 2.92, "below_conduction_edge_in_hse06_ev": 0.81, "above_valence_edge_in_r2scan_ev": 2.27}], "vertical_levels": [{"from_charge": "+3", "to_charge": "+2", "above_valence_edge_in_hse06_ev": 1.23, "below_conduction_edge_in_hse06_ev": 2.49}, {"from_charge": "+2", "to_charge": "+3", "above_valence_edge_in_hse06_ev": -0.28, "below_conduction_edge_in_hse06_ev": 4.0, "notes_on_hse06": ["Here it lies within the valence band."]}, {"from_charge": "+2", "to_charge": "+1", "above_valence_edge_in_hse06_ev": 2.22, "below_conduction_edge_in_hse06_ev": 1.5}, {"from_charge": "+1", "to_charge": "+2", "above_valence_edge_in_hse06_ev": 0.13, "below_conduction_edge_in_hse06_ev": 3.6}, {"from_charge": "+1", "to_charge": "0", "above_valence_edge_in_hse06_ev": 2.98, "below_conduction_edge_in_hse06_ev": 0.74}, {"from_charge": "0", "to_charge": "+1", "above_valence_edge_in_hse06_ev": 1.05, "below_conduction_edge_in_hse06_ev": 2.67}, {"from_charge": "0", "to_charge": "−1", "above_valence_edge_in_hse06_ev": 3.85, "below_conduction_edge_in_hse06_ev": -0.12, "notes_on_hse06": ["Here it lies within the conduction band."]}, {"from_charge": "−1", "to_charge": "0", "above_valence_edge_in_hse06_ev": 2.0, "below_conduction_edge_in_hse06_ev": 1.72}], "u_by_charge_in_hse06_ev": {"+2": 0.82, "+1": 0.95, "0": 0.69}, "states_in_hse06": [{"charge": "+3", "unpaired_electrons": 0, "lowest_of_the_charges_tried_at_fermi_levels": "below 0.45 eV", "formation_energy_in_r2scan_ev": 0.87, "correction_included_in_hse06_ev": 2.14, "bonds_of_the_added_Mo": "N at 1.87, N at 1.87, N at 2.00, N at 2.02, N at 2.04 Å", "other_minima": [{"uncorrected_energy_over_this_in_hse06_ev": 0.72, "unpaired_electrons": 2, "carriers": "some trapped elsewhere in the film"}], "unpaired_electrons_tried_in_either_method": [0, 2], "starts": {"HSE06": 2, "r²SCAN": 16}, "largest_force_ev_per_angstrom": 0.016, "relaxed_positions_of_atoms_that_moved_over_0.15_angstrom": {"Al6": [10.56, 4.7, 9.22], "Al11": [6.43, 7.21, 0.22], "Al22": [2.76, 6.61, 0.15], "Al23": [1.19, 3.57, 0.98], "Al32": [9.16, 7.06, -0.23], "Al39": [0.17, 6.74, 1.8], "Al41": [7.84, 6.55, 2.63], "Al43": [10.54, 0.33, 8.35], "N54": [9.25, 6.16, 1.37], "N62": [9.98, 0.58, 10.15], "N76": [1.08, 10.04, 2.37], "N92": [5.3, 7.54, 8.63], "N101": [0.64, 2.54, 2.6], "N104": [1.63, 5.59, 1.3]}}, {"charge": "+2", "unpaired_electrons": 1, "carriers": "on or beside the defect", "lowest_of_the_charges_tried_at_fermi_levels": "above 0.45 eV and below 1.27 eV", "formation_energy_in_r2scan_ev": 0.92, "correction_included_in_hse06_ev": 1.03, "bonds_of_the_added_Mo": "N at 1.86, N at 2.00, N at 2.01, N at 2.06, N at 2.16 Å", "atoms_with_most_spin": [{"atom": "Mo108", "spin": 0.81}], "unpaired_electrons_tried_in_either_method": [1, 3], "starts": {"HSE06": 2, "r²SCAN": 17}, "largest_force_ev_per_angstrom": 0.009, "relaxed_positions_of_atoms_that_moved_over_0.15_angstrom": {"Al6": [10.58, 4.74, 9.23], "Al11": [6.48, 7.2, 0.23], "Al22": [2.75, 6.62, 0.12], "Al23": [1.19, 3.58, 0.97], "Al39": [0.18, 6.81, 1.76], "Al41": [7.84, 6.55, 2.64], "N54": [9.23, 6.16, 1.38], "N62": [10.0, 0.66, 10.14], "N76": [1.1, 10.06, 2.38], "N92": [5.31, 7.55, 8.61], "N101": [0.68, 2.56, 2.58], "N104": [1.64, 5.59, 1.28]}}, {"charge": "+1", "unpaired_electrons": 2, "carriers": "on or beside the defect", "lowest_of_the_charges_tried_at_fermi_levels": "above 1.27 eV and below 2.22 eV", "formation_energy_in_r2scan_ev": 1.75, "correction_included_in_hse06_ev": 0.38, "bonds_of_the_added_Mo": "N at 2.02, N at 2.06, N at 2.08, N at 2.13, N at 2.15 Å", "atoms_with_most_spin": [{"atom": "Mo108", "spin": 1.59}], "unpaired_electrons_tried_in_either_method": [0, 2], "starts": {"HSE06": 1, "r²SCAN": 14}, "largest_force_ev_per_angstrom": 0.005}, {"charge": "0", "unpaired_electrons": 3, "carriers": "on or beside the defect", "lowest_of_the_charges_tried_at_fermi_levels": "above 2.22 eV and below 2.92 eV", "formation_energy_in_r2scan_ev": 3.43, "bonds_of_the_added_Mo": "N at 1.93, N at 2.13, N at 2.14, N at 2.14 Å", "atoms_with_most_spin": [{"atom": "Mo108", "spin": 2.37}], "other_minima": [{"uncorrected_energy_over_this_in_hse06_ev": 0.19, "unpaired_electrons": 1}], "unpaired_electrons_tried_in_either_method": [1, 3], "starts": {"HSE06": 3, "r²SCAN": 16}, "largest_force_ev_per_angstrom": 0.012, "relaxed_positions_of_atoms_that_moved_over_0.15_angstrom": {"Al6": [10.78, 5.16, 9.42], "Al10": [2.95, 5.12, 2.79], "Al23": [1.16, 3.58, 0.97], "Al39": [0.54, 6.67, 1.75], "Al44": [9.24, 2.51, 10.23], "N55": [3.64, 8.22, 0.77], "N62": [10.07, 0.93, 9.98], "N75": [0.53, 7.33, 3.41], "N78": [10.5, 4.04, 0.25], "N85": [11.15, 7.1, -0.07], "N93": [9.25, 5.87, 8.61], "N100": [8.98, 10.1, 2.19], "N101": [0.72, 2.6, 2.59], "N104": [1.86, 5.45, 1.32], "Mo108": [10.64, 10.31, 0.87]}}, {"charge": "−1", "unpaired_electrons": 2, "carriers": "on or beside the defect", "lowest_of_the_charges_tried_at_fermi_levels": "above 2.92 eV", "formation_energy_in_r2scan_ev": 5.69, "correction_included_in_hse06_ev": -0.01, "bonds_of_the_added_Mo": "N at 1.95, N at 2.10, N at 2.14, N at 2.23, Al at 2.57 Å", "atoms_with_most_spin": [{"atom": "Mo108", "spin": 1.76}], "other_minima": [{"uncorrected_energy_over_this_in_hse06_ev": 0.18, "unpaired_electrons": 4}], "unpaired_electrons_tried_in_either_method": [0, 2, 4], "starts": {"HSE06": 2, "r²SCAN": 18}, "largest_force_ev_per_angstrom": 0.011, "relaxed_positions_of_atoms_that_moved_over_0.15_angstrom": {"Al6": [10.78, 5.16, 9.43], "Al10": [2.95, 5.06, 2.78], "Al21": [0.61, 3.86, 3.99], "Al23": [1.24, 3.65, 0.94], "Al25": [2.14, 1.38, 3.0], "Al39": [0.59, 6.72, 1.74], "Al44": [9.24, 2.49, 10.26], "Al52": [9.27, 1.56, 2.66], "N55": [3.63, 8.25, 0.78], "N62": [9.98, 0.88, 9.99], "N73": [1.98, 5.08, 4.4], "N75": [0.52, 7.38, 3.4], "N76": [1.16, 10.11, 2.48], "N78": [10.52, 4.02, 0.26], "N85": [11.14, 7.1, -0.07], "N90": [4.13, 3.66, 2.3], "N93": [9.26, 5.88, 8.62], "N100": [8.89, 9.97, 2.18], "N101": [1.22, 2.89, 2.6], "N104": [1.91, 5.52, 1.3], "Mo108": [10.57, 10.39, 0.98]}}]}